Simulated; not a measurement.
{"formula": "Fe3RhIr", "space_group": "Cmcm", "property": "Mössbauer parameters", "of": {"nucleus": "193Ir"}, "method": {"name": "r²SCAN", "program": "dft", "known_error": "These runs use the DFT code's usual PAW data, as the ground state did."}, "notes": ["The hyperfine field rests on the calculated magnetic order, leaves out its orbital and dipolar parts, which can be as large, and isn't given as a value. It has hardly been tested at this nucleus, and may be several times off.", "Spin–orbit coupling is left out, which can move the gradients at and beside Ir. In our tests it moved some heavy elements' by next to nothing, and Bi's in Bi₂Se₃ by over half.", "The gradients are those of the magnetic state, whose order, uneven filling of the orbitals or slight distortion can give a site a gradient or an asymmetry that the structure's symmetry forbids.", "The line was fitted to shifts from −2.26 to +0.26 mm/s, so one outside that range may be further off.", "The remaining notes are on the crystal's structure and ground state.", "r²SCAN puts the magnetic metals Cr, Fe and Co too low in energy beside many of their compounds, so one that has been made can seem unstable, most of all where that element is among its competing phases.", "The magnetic orders were compared without spin–orbit coupling, which is strong on Rh and Ir, and can change which is lowest.", "r²SCAN can give a metal moments that are too large, or that the real one lacks, and can choose the wrong order."], "structure": {"cell": {"a": 4.184, "b": 15.06, "c": 4.183}, "sites": [["Fe", "4c", 0, 0.0466, 0.25], ["Fe", "4c", 0, 0.25, 0.25], ["Fe", "4c", 0, 0.4532, 0.25], ["Rh", "4c", 0, 0.649, 0.25], ["Ir", "4c", 0, 0.8515, 0.25]], "relaxed_in": "r²SCAN", "starting_structure": "a calculated one from the Alexandria database"}, "values": {"sites": {"Ir": {"isomer_shift_mm_per_s": 0.27, "quadrupole_splitting_mm_per_s": 0.23, "Vzz_1e21_V_per_m2": 1.5, "asymmetry": 0.08, "Vzz_axis": "along b", "contact_hyperfine_field_T": null}}}, "ground_state": {"method": "r²SCAN", "program": "dft", "energy_above_hull_meV_per_atom": 19, "magnetic_order": "ferromagnetic"}, "notes_on_the_results": {"notes": ["The parameters are for atoms at rest. Velocities are for the γ ray of 73 keV. The splitting has the sign of eQVzz, for the ground level's tabulated quadrupole moment Q of +751 mb (Stone, IAEA, INDC(NDS)-0833, 2021).", "At Ir, a coarser mesh of k-points changes the quadrupole splitting by 0.01 mm/s.", "At Ir the calculation gives a contact hyperfine field of −147.6 T, counted as positive along the crystal's net spin moment.", "By Löwdin's projections in the DFT code, Ir's d orbitals hold 8.16 electrons, and dxy + dx²−y² − (dxz + dyz)/2 − dz² is +0.01, with z along the axis of Vzz. These counts move charge from anions to cations, so they compare only between sites with like neighbours, and to about 0.03 electron. A positive imbalance makes Vzz more positive, but uneven p orbitals, which aren't counted, often outweigh it.", "The isomer shift is against Ir metal, from the density at the nucleus by a straight line that is fitted to the measured shifts of 7 sites. So few sites make the known error itself unsure, and five of them are complex ions, which we calculated in salts of our own choice.", "The remaining notes are on the crystal's structure and ground state.", "The crystal's relaxation began in space group P2_1/m with 10 atoms in the primitive cell, and ended within 0.03 Å of the higher symmetry of space group Cmcm."]}, "run_times": {"this_property": ["r²SCAN single point with electric field gradients (10 atoms, 2,940 k-points, spin-polarised): 2.5 min on 16 vCPUs (Intel Xeon).", "r²SCAN single point with electric field gradients on a coarser k-mesh as a check (10 atoms, 1,456 k-points, spin-polarised): 2.3 min on 16 vCPUs (Intel Xeon).", "r²SCAN single point (10 atoms, 672 k-points, spin-polarised): 90 s on 16 vCPUs (Intel Xeon).", "Together these used 1.7 vCPU-hours."]}}